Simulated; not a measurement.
{"step": "Si–H + H on an anion → bare Si + H₂, in a cell of charge +1", "site": "a dangling bond on Si, backed by two C and one O", "place": "0.8 Å into the 3C-SiC from interface 1, 3C-SiC(001) under SiO₂", "stack": "SiO₂ on 3C-SiC(001)", "series": ["H that takes the H off one passivated site (at H171, a dangling bond on Si, backed by two C and one O) in a stack of SiO₂ on 3C-SiC(001), by that H"], "model": "The clean cell has 270 atoms and is 11.1 × 11.1 Å in the plane. It repeats 14 Å of 3C-SiC and 11 Å of amorphous SiO₂, with no vacuum. In the plane the 3C-SiC has r²SCAN's lattice constant (a = 4.357 Å). The film is one small, fully bonded network of about 2.2 g/cm³, which stands in for the glass. Interface 1 has 24 Si–O bonds to the film. Interface 2 has 25 Si–O bonds to the film. The cell is one of 48 networks that were annealed by switching bonds under a model of springs, with four H atoms on chosen sorts of site. The learned potential PET-MAD relaxed the lowest, and r²SCAN chose among eight for a low energy, a clean gap, a small field in the channel and a usual density. The cell was aged until 47 anneals and pushes with PET-MAD proposed nothing that r²SCAN put 0.01 eV lower. r²SCAN then relaxed its atoms and its period. A real interface has many local structures, and this is only one.", "method": "Plane-wave PAW DFT in our DFT code, with waves that fade out about a cutoff of 510 eV and end at 561, the one k-point (¼, ¼, ¼) and 0.01 eV of Gaussian smearing. A model of springs sketched routes for this step, with its possible partners and the sides from which they meet. A learned potential followed those, and proposed 3 routes. The meta-GGA r²SCAN took a single point at each one's top, and relaxed the ends of each, with all atoms free in a fixed lattice. It ran a climbing-image nudged elastic band of five inner images on 2 of them, and the one with about the lowest top is given, with a preference for the named bonds and for low ends. The screened hybrid HSE06 then relaxed that route's ends and band again. The values in the double range-separated hybrid HISS are single points on HSE06's structures. A charge's periodic images are removed by this study's own solution of Komsa and Pasquarello's model for layered dielectrics. A band edge is the bulk's in the same functional, lined up by the potential in its layer. Every functional's start, top and end were solved with a search for lower electronic states. This is one step at one site of one model, and another mechanism can be lower. The energies have no vibrations, tunnelling or temperature.", "known_errors": "Against 10 measured activation energies of H₂'s reaction with dangling bonds and of the H's loss, with zero-point terms, HSE06 was 0.35 eV off on average (16% of their size). That missed our marks, but beat predicting no change between like cases. The others' mean misses were: HISS 0.36 eV (17%), r²SCAN 0.39 eV (18%). At the Si and Ge of a channel, its barriers counted from H₂ in the gas were on average 0.33 eV too low (21%), and its energies to free an H atom 0.48 eV too high (18%). Some of the measured barriers count from H₂ dissolved in the oxide, which could move that first error by 0.1 eV (6%) either way. Those are all in Si, SiGe, SiC or SiO₂, and no other material's, passivant's or step's energy was checked. This stack's HSE06 barrier for electrons from the valence edge of 3C-SiC into amorphous SiO₂, as a mean over its interfaces, is 0.64 eV (11%) under one laboratory's measurement. In 162 cases drawn at random, a wider search from another seed found a top over 0.1 eV lower in r²SCAN for 11, by up to 1.05 eV (65% of its barrier). In 124 cases, VASP's r²SCAN barrier on the same structures differed by 0.01 eV on average (0.9%). A site alone was relaxed once from the clean stack's structure, with no search for lower forms. ", "notes": ["In HSE06 and r²SCAN the top still has the end's bonds unstretched. They change between other images, where a top of their own wasn't climbed, and could be higher."], "conventions": "The reaction energy is the end's less the start's. Each is this route's own local minimum, with the reactants or the products side by side, and their lowest form can lie well under it. Atoms keep their numbers in the clean stack, but for added ones and the site's own H, which follow those, and z runs across the layers. Each near atom is given in one periodic image, so a bond may cross the cell's edge. An IAO charge is an atom's charge in our DFT code's intrinsic atomic orbitals. This thin cell's gap is wider than the bulk's, so it can hold a carrier on atoms that it would leave in a thick layer.", "bonds_in_HSE06": {"broken": ["Si159–H271", "O224–H272"], "formed": ["H271–H272"]}, "barrier_eV": {"HSE06": 1.29, "HISS": 1.38, "r²SCAN": 1.14}, "reverse_barrier_eV": {"HSE06": 1.05, "HISS": 1.0, "r²SCAN": 1.08}, "reaction_energy_eV": {"HSE06": 0.24, "HISS": 0.38, "r²SCAN": 0.06}, "eV over the neutral dangling bond alone, H₂ in the gas and a hole at the valence edge of 3C-SiC": {"start": {"HSE06": -1.91, "HISS": -2.35, "r²SCAN": -1.34}, "top": {"HSE06": -0.62, "HISS": -0.97, "r²SCAN": -0.21}, "end": {"HSE06": -1.67, "HISS": -1.97, "r²SCAN": -1.29}}, "agreement_of_the_functionals": {"spread_of_the_barrier": "0.24 eV, or 19% of HSE06's barrier", "all_give_the_reaction_energy_one_sign": true}, "paths": {"HSE06": {"distance_along_it_angstrom": [0.0, 1.54, 2.6, 4.35, 6.09, 7.66, 9.45], "uncorrected_energy_eV": [0.0, 0.38, 0.81, 1.35, 0.75, 0.41, 0.32], "lengths_angstrom": {"Si159–H271": [1.44, 1.45, 1.71, 2.35, 3.03, 3.69, 4.58], "O224–H272": [0.97, 0.98, 1.76, 1.97, 2.38, 2.82, 3.79], "H271–H272": [3.16, 1.68, 0.8, 0.74, 0.73, 0.74, 0.74]}}, "r²SCAN": {"distance_along_it_angstrom": [0.0, 1.45, 2.5, 4.03, 5.82, 7.44, 9.15], "uncorrected_energy_eV": [0.0, 0.38, 0.75, 1.2, 0.56, 0.21, 0.13], "lengths_angstrom": {"Si159–H271": [1.44, 1.45, 1.72, 2.31, 3.02, 3.68, 4.57], "O224–H272": [0.98, 0.98, 1.78, 1.97, 2.36, 2.82, 3.83], "H271–H272": [3.13, 1.67, 0.8, 0.74, 0.73, 0.74, 0.74]}}}, "hydrogen's_vibrations_in_r²SCAN": {"moving_atoms_with_all_others_held": ["H271", "H272"], "harmonic_modes_per_cm": {"start": [479, 734, 820, 1111, 2524, 3509], "top": ["324i", 394, 606, 746, 964, 4376], "end": [120, 184, 226, 288, 431, 4425]}, "zero_point_energy_to_add_eV": {"barrier": {"H": -0.13, "D": -0.092}, "reverse_barrier": {"H": 0.087, "D": 0.062}, "reaction_energy": {"H": -0.217, "D": -0.154}}}, "rates": {"about": "Estimates as (kT/h) exp(−barrier/kT), with any zero-point term above, and with no entropy or tunnelling. They are for atoms that already lie as at that end, so the supply of a reactant isn't in them. A barrier under 0.15 eV has none, nor has a path with no top between its ends, or an end that is held or that lies over a dip. The isotope ratio is from the harmonic partition functions of the modes above. An error of 0.1 eV is a factor of 18 at 125 °C, and of 6 at 400 °C.", "forward at 125 °C": {"log10_per_second": {"HSE06": -1.8, "HISS": -2.9, "r²SCAN": 0.1}, "spread_in_decades": 3.0, "rate_over_that_with_D_for_every_moving_H": 2.8}, "forward at 400 °C": {"log10_per_second": {"HSE06": 4.5, "HISS": 3.8, "r²SCAN": 5.6}, "spread_in_decades": 1.8, "rate_over_that_with_D_for_every_moving_H": 1.8}, "reverse at 125 °C": {"log10_per_second": {"HSE06": -1.5, "HISS": -0.8, "r²SCAN": -1.9}, "spread_in_decades": 1.1, "rate_over_that_with_D_for_every_moving_H": 1.0}, "reverse at 400 °C": {"log10_per_second": {"HSE06": 4.6, "HISS": 5.0, "r²SCAN": 4.4}, "spread_in_decades": 0.6, "rate_over_that_with_D_for_every_moving_H": 1.2}}, "electrons_in_HSE06": {"gap of 3C-SiC, eV": 2.22, "start": {"iao_charges": {"H271": -0.13, "H272": 0.46, "Si159": 1.15, "O224": -0.74}}, "top": {"iao_charges": {"H271": -0.01, "H272": 0.04, "Si159": 1.4, "O224": -0.92}, "localised orbitals over the valence edge of 3C-SiC": [{"eV": 2.27, "spin": "both", "filling": 0.0, "largest_shares": {"Si159": 0.27, "C146": 0.06, "C144": 0.05}}]}, "end": {"iao_charges": {"H271": 0.0, "H272": 0.0, "Si159": 1.42, "O224": -0.91}, "localised orbitals over the valence edge of 3C-SiC": [{"eV": 2.28, "spin": "both", "filling": 0.0, "largest_shares": {"Si159": 0.26, "C146": 0.06, "C144": 0.05, "O225": 0.05}}]}}, "ends_in_HSE06": {"start": [{"atom": "H271", "bonds_angstrom": {"Si159": 1.438}}, {"atom": "H272", "bonds_angstrom": {"O224": 0.972}}, {"atom": "Si159", "bonds_angstrom": {"H271": 1.438, "O226": 1.615, "C146": 1.839, "C144": 1.859}, "bond_angles_degrees": [104.0, 107.6, 108.2, 110.8, 111.3, 114.5]}, {"atom": "O224", "bonds_angstrom": {"H272": 0.972, "Si187": 1.707, "Si169": 1.804}, "bond_angles_degrees": [102.5, 118.5, 132.9]}], "end": [{"atom": "H271", "bonds_angstrom": {"H272": 0.742}}, {"atom": "H272", "bonds_angstrom": {"H271": 0.742}}, {"atom": "Si159", "bonds_angstrom": {"O226": 1.577, "C146": 1.786, "C144": 1.789}, "bond_angles_degrees": [110.3, 114.4, 121.5]}, {"atom": "O224", "bonds_angstrom": {"Si187": 1.604, "Si169": 1.606}, "bond_angles_degrees": [143.5]}]}, "near_atoms_in_HSE06_angstrom": {"start": {"H272": [-1.37, 0.79, 0.08], "H271": [1.37, -0.11, -1.2], "O224": [-0.76, 1.4, -0.37], "O226": [-0.68, -1.47, -1.27], "O215": [1.24, 1.62, 1.41], "Si159": [0.48, -0.76, -2.13], "Si187": [0.18, 2.46, 0.58], "O266": [1.8, -0.95, 1.23], "Si179": [2.43, 0.52, 1.18], "O225": [2.92, 0.68, -0.34], "Si169": [-1.5, 1.55, -2.01], "C144": [-0.4, 0.55, -3.1], "O247": [-2.79, 0.83, -1.28], "Si168": [-1.99, -2.22, -1.88], "O240": [-0.86, 3.2, 1.49], "O237": [-2.85, -2.22, -0.48], "O221": [0.69, 3.3, -0.65], "O260": [-1.52, 1.27, 3.14], "Si160": [3.33, 1.12, -1.85], "C146": [1.4, -1.99, -3.15], "C148": [2.22, 2.26, -2.94], "Si132": [0.93, 1.44, -4.1], "Si142": [-1.67, -0.32, -4.21], "Si131": [0.06, -2.87, -4.13], "Si133": [2.65, -1.1, -4.19], "O241": [-3.99, -2.23, 3.69], "O219": [5.5, -0.74, 2.28]}, "top, those over 0.1 Å from the start": {"H272": [0.0, 0.0, 0.0], "H271": [0.46, -0.57, 0.09], "O224": [-0.68, 1.76, -0.56], "O226": [-0.7, -1.62, -1.37], "Si159": [0.34, -0.84, -2.25], "O266": [2.0, -1.02, 1.39], "O225": [2.58, 0.5, -0.56], "Si169": [-1.52, 1.6, -1.91], "Si168": [-2.08, -2.28, -1.92], "O240": [-0.8, 3.24, 1.56], "O221": [0.95, 3.57, -0.38]}, "end, those over 0.1 Å from the start": {"H272": [-3.1, -0.12, 1.67], "H271": [-2.64, -0.38, 1.15], "O224": [-0.56, 1.54, -0.58], "Si159": [0.4, -0.79, -2.24], "O266": [1.72, -1.02, 1.14], "Si179": [2.3, 0.47, 1.01], "O225": [2.47, 0.51, -0.64], "Si169": [-1.46, 1.57, -1.91], "O221": [0.86, 3.55, -0.43], "Si160": [3.27, 1.11, -1.94], "O241": [-3.99, -2.33, 3.66]}}, "other_routes_in_r²SCAN": ["Its top lies 0.50 eV under the given one's, and in it Si159–H271 doesn't change as named."], "run_times": ["r²SCAN relaxation in our DFT code (270 atoms): 36 s on 16 vCPUs (AMD EPYC).", "r²SCAN single point with a search for lower states in our DFT code, 5 runs (269 to 271 atoms): 91 to 575 s each on 16 vCPUs (AMD EPYC, Intel Xeon, Intel Xeon 6975P-C).", "sketches of the reaction's routes from a model of springs: 3 s on 2 vCPUs (AMD EPYC).", "searches for saddles and their ends with a learned potential, and not DFT (271 atoms): 50 s on one shared H100.", "r²SCAN single point in our DFT code, 3 runs (271 atoms): 29 to 136 s each on 16 vCPUs (AMD EPYC, Intel Xeon).", "r²SCAN relaxation of a reaction's end in our DFT code, 7 runs (269 to 271 atoms): 54 to 199 s each on 16 vCPUs (AMD EPYC, Intel Xeon).", "r²SCAN elastic band in our DFT code, 2 runs (271 atoms): 748 to 1,626 s each on 16 vCPUs (AMD EPYC, Intel Xeon).", "HSE06 relaxation in our DFT code (270 atoms): 219 s on 16 vCPUs (AMD EPYC).", "HSE06 single point with a search for lower states in our DFT code (270 atoms): 30 s on one H200.", "HSE06 relaxation of a reaction's end in our DFT code, 3 runs (269 to 271 atoms): 220 to 723 s each on 16 vCPUs (AMD EPYC, Intel Xeon).", "HSE06 elastic band in our DFT code (271 atoms): 1,749 s on 32 vCPUs (AMD EPYC).", "HSE06 single point with a search for lower states in our DFT code, 3 runs (271 atoms): 410 to 516 s each on 32 vCPUs (AMD EPYC).", "HSE06 single point with a search for lower states in our DFT code (269 atoms): 29 s on one H100.", "HISS single point with a search for lower states in our DFT code, 3 runs (271 atoms): 421 to 511 s each on 32 vCPUs (AMD EPYC).", "HISS single point with a search for lower states in our DFT code (270 atoms): 49 s on one H200.", "HISS single point with a search for lower states in our DFT code (269 atoms): 43 s on one H100.", "r²SCAN displacements of hydrogen in our DFT code, 3 runs (271 atoms): 215 to 567 s each on 16 vCPUs (AMD EPYC, Intel Xeon)."]}